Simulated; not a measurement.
{"series": "A free film of wurtzite (P6₃mc) ZnO with (10-10) faces, 6 layers of cations thick, in a 2×1 cell, at its crystal's own lattice, with n × (HF taken up) on each face of the cell", "what_changes": "the number n", "about": "These values are gathered from the members' own records, and the series may have further members that aren't given here. A pair of members is compared in the methods that have both. The methods disagree on it if two put it in opposite orders, each by more than any stated margin, and it's otherwise too close to tell if one is within that margin. Signs are counted likewise. A percentage is null where the mean size is within the margin. Agreement between methods doesn't show that they're right.", "quantities": [{"quantity": "the mean surface energy of its two faces, against free HF at 0 K, in J/m²", "methods_and_checks": ["Single points, in VASP unless another code is named, on r²SCAN+rVV10 structures that the learned potential PET-MAD searched, at 0 K with static nuclei. One-shot HSE06 is HSE06's energy and levels on r²SCAN+rVV10's orbitals, without self-consistency. It hasn't been checked against measurements. A search with twice the effort, from another seed, found a lower form, by over 0.02 J/m², in 3 of 34 films with an ending or moved ions that keep their phase. The largest gain was 0.09 J/m², or 8% of their mean surface energy. The records give the forms so found, but a film with no such start may have missed as much."], "members": [{"member": "n = 2", "note": "It lies on another cut of the crystal than the one that breaks the fewest bonds, on which it ended higher or left its phase. Its cut leaves part of a rumpled layer on each face, so each of its layers here joins parts of two. Like films may lie on either cut, and a difference between them can be mainly due to that. The bare film that its change counts from lies on another cut of the crystal, so that change includes rearranging the film from one cut to the other.", "r²SCAN+rVV10": -0.484, "r²SCAN": -0.591, "PBEsol": -0.485, "LDA": -0.576, "one-shot HSE06": -0.612}, {"member": "n = 3", "note": "It lies on another cut of the crystal than the one that breaks the fewest bonds, on which it ended higher or left its phase. Its cut leaves part of a rumpled layer on each face, so each of its layers here joins parts of two. Like films may lie on either cut, and a difference between them can be mainly due to that. The bare film that its change counts from lies on another cut of the crystal, so that change includes rearranging the film from one cut to the other.", "r²SCAN+rVV10": -0.905, "r²SCAN": -0.945, "PBEsol": -0.868, "LDA": -1.206, "one-shot HSE06": -0.839}], "agreement": {"margin": 0.02, "all methods": {"on_each_member's_sign": {"agree": 2, "disagree": 0}, "on_each_pair's_order": {"agree": 1, "disagree": 0}}, "r²SCAN against r²SCAN+rVV10": {"on_each_member's_sign": {"agree": 2, "disagree": 0}, "on_each_pair's_order": {"agree": 1, "disagree": 0}, "mean_difference": -0.0735, "mean_absolute_difference_as_percent_of_the_mean_size": 10.6, "mean_absolute_difference_in_changes_between_members_as_percent_of_their_mean_size": 15.9}, "PBEsol against r²SCAN+rVV10": {"on_each_member's_sign": {"agree": 2, "disagree": 0}, "on_each_pair's_order": {"agree": 1, "disagree": 0}, "mean_difference": 0.018, "mean_absolute_difference_as_percent_of_the_mean_size": 2.7, "mean_absolute_difference_in_changes_between_members_as_percent_of_their_mean_size": 9.0}, "LDA against r²SCAN+rVV10": {"on_each_member's_sign": {"agree": 2, "disagree": 0}, "on_each_pair's_order": {"agree": 1, "disagree": 0}, "mean_difference": -0.196, "mean_absolute_difference_as_percent_of_the_mean_size": 28.3, "mean_absolute_difference_in_changes_between_members_as_percent_of_their_mean_size": 49.6}, "one-shot HSE06 against r²SCAN+rVV10": {"on_each_member's_sign": {"agree": 2, "disagree": 0}, "on_each_pair's_order": {"agree": 1, "disagree": 0}, "mean_difference": -0.031, "mean_absolute_difference_as_percent_of_the_mean_size": 14.0, "mean_absolute_difference_in_changes_between_members_as_percent_of_their_mean_size": 46.1}}}, {"quantity": "the film's energy over the compound's usual crystal, against free HF at 0 K, in meV per cation", "methods_and_checks": ["Single points, in VASP unless another code is named, on r²SCAN+rVV10 structures that the learned potential PET-MAD searched, at 0 K with static nuclei. One-shot HSE06 is HSE06's energy and levels on r²SCAN+rVV10's orbitals, without self-consistency. It hasn't been checked against measurements. A search with twice the effort, from another seed, found a lower form, by over 0.02 J/m², in 3 of 34 films with an ending or moved ions that keep their phase. The largest gain was 0.09 J/m², or 8% of their mean surface energy. The records give the forms so found, but a film with no such start may have missed as much."], "members": [{"member": "n = 2", "note": "It lies on another cut of the crystal than the one that breaks the fewest bonds, on which it ended higher or left its phase. Its cut leaves part of a rumpled layer on each face, so each of its layers here joins parts of two. Like films may lie on either cut, and a difference between them can be mainly due to that. The bare film that its change counts from lies on another cut of the crystal, so that change includes rearranging the film from one cut to the other.", "r²SCAN+rVV10": -84.6, "r²SCAN": -103.3, "PBEsol": -84.8, "LDA": -100.6, "one-shot HSE06": -106.9}, {"member": "n = 3", "note": "It lies on another cut of the crystal than the one that breaks the fewest bonds, on which it ended higher or left its phase. Its cut leaves part of a rumpled layer on each face, so each of its layers here joins parts of two. Like films may lie on either cut, and a difference between them can be mainly due to that. The bare film that its change counts from lies on another cut of the crystal, so that change includes rearranging the film from one cut to the other.", "r²SCAN+rVV10": -158.1, "r²SCAN": -165.1, "PBEsol": -151.6, "LDA": -210.7, "one-shot HSE06": -146.7}], "agreement": {"margin": 3.0, "all methods": {"on_each_member's_sign": {"agree": 2, "disagree": 0}, "on_each_pair's_order": {"agree": 1, "disagree": 0}}, "r²SCAN against r²SCAN+rVV10": {"on_each_member's_sign": {"agree": 2, "disagree": 0}, "on_each_pair's_order": {"agree": 1, "disagree": 0}, "mean_difference": -12.9, "mean_absolute_difference_as_percent_of_the_mean_size": 10.6, "mean_absolute_difference_in_changes_between_members_as_percent_of_their_mean_size": 15.9}, "PBEsol against r²SCAN+rVV10": {"on_each_member's_sign": {"agree": 2, "disagree": 0}, "on_each_pair's_order": {"agree": 1, "disagree": 0}, "mean_difference": 3.15, "mean_absolute_difference_as_percent_of_the_mean_size": 2.8, "mean_absolute_difference_in_changes_between_members_as_percent_of_their_mean_size": 9.1}, "LDA against r²SCAN+rVV10": {"on_each_member's_sign": {"agree": 2, "disagree": 0}, "on_each_pair's_order": {"agree": 1, "disagree": 0}, "mean_difference": -34.3, "mean_absolute_difference_as_percent_of_the_mean_size": 28.3, "mean_absolute_difference_in_changes_between_members_as_percent_of_their_mean_size": 49.8}, "one-shot HSE06 against r²SCAN+rVV10": {"on_each_member's_sign": {"agree": 2, "disagree": 0}, "on_each_pair's_order": {"agree": 1, "disagree": 0}, "mean_difference": -5.45, "mean_absolute_difference_as_percent_of_the_mean_size": 13.9, "mean_absolute_difference_in_changes_between_members_as_percent_of_their_mean_size": 45.9}}}, {"quantity": "the film's gap, in eV", "methods_and_checks": ["Single points, in VASP unless another code is named, on r²SCAN+rVV10 structures that the learned potential PET-MAD searched, at 0 K with static nuclei. One-shot HSE06 is HSE06's energy and levels on r²SCAN+rVV10's orbitals, without self-consistency. The crystals' ionisation energies in HSE06, one-shot or self-consistent, against 9 from photoemission on oxides and GaN: 7% off on average (our mark is 10%), and 3 are too large in size; the changes between them are 71% off (mark 50%), and 24 of 27 go the right way. This missed our marks. A search with twice the effort, from another seed, found a lower form, by over 0.02 J/m², in 3 of 34 films with an ending or moved ions that keep their phase. The largest gain was 0.09 J/m², or 8% of their mean surface energy. The records give the forms so found, but a film with no such start may have missed as much. With hydrogen on the faces, the levels depend on which of several nearly tied arrangements is lowest. In 33 of our first 94 watered films with several forms, those within 0.1 eV of each other differed by over 0.5 eV in the vacuum's step, and by up to 1.9 eV, or 30% of an ionisation energy. One-shot gaps are wider than self-consistent ones by 10% in TiO2, 32% in CeO2, and within 5% of them in our other compounds that had both."], "members": [{"member": "n = 2", "note": "It lies on another cut of the crystal than the one that breaks the fewest bonds, on which it ended higher or left its phase. Its cut leaves part of a rumpled layer on each face, so each of its layers here joins parts of two. Like films may lie on either cut, and a difference between them can be mainly due to that. The bare film that its change counts from lies on another cut of the crystal, so that change includes rearranging the film from one cut to the other.", "r²SCAN+rVV10": 1.54, "one-shot HSE06": 2.9}, {"member": "n = 3", "note": "It lies on another cut of the crystal than the one that breaks the fewest bonds, on which it ended higher or left its phase. Its cut leaves part of a rumpled layer on each face, so each of its layers here joins parts of two. Like films may lie on either cut, and a difference between them can be mainly due to that. The bare film that its change counts from lies on another cut of the crystal, so that change includes rearranging the film from one cut to the other.", "r²SCAN+rVV10": 1.55, "one-shot HSE06": 2.92}], "agreement": {"margin": 0.05, "one-shot HSE06 against r²SCAN+rVV10": {"on_each_member's_sign": {"agree": 2, "disagree": 0}, "on_each_pair's_order": {"agree": 0, "disagree": 0, "too_close_to_tell": 1}, "mean_difference": 1.36, "mean_absolute_difference_as_percent_of_the_mean_size": 88.3, "mean_absolute_difference_in_changes_between_members_as_percent_of_their_mean_size": null}}}, {"quantity": "the crystal's ionisation energy through the film's faces, as their mean, in eV", "methods_and_checks": ["Single points, in VASP unless another code is named, on r²SCAN+rVV10 structures that the learned potential PET-MAD searched, at 0 K with static nuclei. One-shot HSE06 is HSE06's energy and levels on r²SCAN+rVV10's orbitals, without self-consistency. The crystals' ionisation energies in HSE06, one-shot or self-consistent, against 9 from photoemission on oxides and GaN: 7% off on average (our mark is 10%), and 3 are too large in size; the changes between them are 71% off (mark 50%), and 24 of 27 go the right way. This missed our marks. A search with twice the effort, from another seed, found a lower form, by over 0.02 J/m², in 3 of 34 films with an ending or moved ions that keep their phase. The largest gain was 0.09 J/m², or 8% of their mean surface energy. The records give the forms so found, but a film with no such start may have missed as much. With hydrogen on the faces, the levels depend on which of several nearly tied arrangements is lowest. In 33 of our first 94 watered films with several forms, those within 0.1 eV of each other differed by over 0.5 eV in the vacuum's step, and by up to 1.9 eV, or 30% of an ionisation energy. One-shot gaps are wider than self-consistent ones by 10% in TiO2, 32% in CeO2, and within 5% of them in our other compounds that had both."], "members": [{"member": "n = 2", "note": "It lies on another cut of the crystal than the one that breaks the fewest bonds, on which it ended higher or left its phase. Its cut leaves part of a rumpled layer on each face, so each of its layers here joins parts of two. Like films may lie on either cut, and a difference between them can be mainly due to that. The bare film that its change counts from lies on another cut of the crystal, so that change includes rearranging the film from one cut to the other.", "r²SCAN+rVV10": 6.73, "one-shot HSE06": 7.79}, {"member": "n = 3", "note": "It lies on another cut of the crystal than the one that breaks the fewest bonds, on which it ended higher or left its phase. Its cut leaves part of a rumpled layer on each face, so each of its layers here joins parts of two. Like films may lie on either cut, and a difference between them can be mainly due to that. The bare film that its change counts from lies on another cut of the crystal, so that change includes rearranging the film from one cut to the other.", "r²SCAN+rVV10": 6.88, "one-shot HSE06": 7.94}], "agreement": {"margin": 0.05, "one-shot HSE06 against r²SCAN+rVV10": {"on_each_member's_sign": {"agree": 2, "disagree": 0}, "on_each_pair's_order": {"agree": 1, "disagree": 0}, "mean_difference": 1.06, "mean_absolute_difference_as_percent_of_the_mean_size": 15.6, "mean_absolute_difference_in_changes_between_members_as_percent_of_their_mean_size": 0.0}}}, {"quantity": "the energy of the change from the bare film, against free HF at 0 K, in eV for each (HF taken up)", "methods_and_checks": ["Single points, in VASP unless another code is named, on r²SCAN+rVV10 structures that the learned potential PET-MAD searched, at 0 K with static nuclei. One-shot HSE06 is HSE06's energy and levels on r²SCAN+rVV10's orbitals, without self-consistency. It hasn't been checked against measurements. A search with twice the effort, from another seed, found a lower form, by over 0.02 J/m², in 3 of 34 films with an ending or moved ions that keep their phase. The largest gain was 0.09 J/m², or 8% of their mean surface energy. The records give the forms so found, but a film with no such start may have missed as much."], "members": [{"member": "n = 2", "note": "It lies on another cut of the crystal than the one that breaks the fewest bonds, on which it ended higher or left its phase. Its cut leaves part of a rumpled layer on each face, so each of its layers here joins parts of two. Like films may lie on either cut, and a difference between them can be mainly due to that. The bare film that its change counts from lies on another cut of the crystal, so that change includes rearranging the film from one cut to the other.", "r²SCAN+rVV10": -1.863, "r²SCAN": -1.791, "PBEsol": -1.557, "LDA": -1.792, "one-shot HSE06": -1.699}, {"member": "n = 3", "note": "It lies on another cut of the crystal than the one that breaks the fewest bonds, on which it ended higher or left its phase. Its cut leaves part of a rumpled layer on each face, so each of its layers here joins parts of two. Like films may lie on either cut, and a difference between them can be mainly due to that. The bare film that its change counts from lies on another cut of the crystal, so that change includes rearranging the film from one cut to the other.", "r²SCAN+rVV10": -1.536, "r²SCAN": -1.442, "PBEsol": -1.305, "LDA": -1.635, "one-shot HSE06": -1.292}], "agreement": {"margin": 0.03, "all methods": {"on_each_member's_sign": {"agree": 2, "disagree": 0}, "on_each_pair's_order": {"agree": 1, "disagree": 0}}, "r²SCAN against r²SCAN+rVV10": {"on_each_member's_sign": {"agree": 2, "disagree": 0}, "on_each_pair's_order": {"agree": 1, "disagree": 0}, "mean_difference": 0.083, "mean_absolute_difference_as_percent_of_the_mean_size": 4.9, "mean_absolute_difference_in_changes_between_members_as_percent_of_their_mean_size": 6.7}, "PBEsol against r²SCAN+rVV10": {"on_each_member's_sign": {"agree": 2, "disagree": 0}, "on_each_pair's_order": {"agree": 1, "disagree": 0}, "mean_difference": 0.269, "mean_absolute_difference_as_percent_of_the_mean_size": 15.8, "mean_absolute_difference_in_changes_between_members_as_percent_of_their_mean_size": 22.9}, "LDA against r²SCAN+rVV10": {"on_each_member's_sign": {"agree": 2, "disagree": 0}, "on_each_pair's_order": {"agree": 1, "disagree": 0}, "mean_difference": -0.014, "mean_absolute_difference_as_percent_of_the_mean_size": 5.0, "mean_absolute_difference_in_changes_between_members_as_percent_of_their_mean_size": 52.0}, "one-shot HSE06 against r²SCAN+rVV10": {"on_each_member's_sign": {"agree": 2, "disagree": 0}, "on_each_pair's_order": {"agree": 1, "disagree": 0}, "mean_difference": 0.204, "mean_absolute_difference_as_percent_of_the_mean_size": 12.0, "mean_absolute_difference_in_changes_between_members_as_percent_of_their_mean_size": 24.5}}}, {"quantity": "the mean surface stress, in N/m", "methods_and_checks": ["Single points, in VASP unless another code is named, on r²SCAN+rVV10 structures that the learned potential PET-MAD searched, at 0 K with static nuclei. One-shot HSE06 is HSE06's energy and levels on r²SCAN+rVV10's orbitals, without self-consistency. It hasn't been checked against measurements. A search with twice the effort, from another seed, found a lower form, by over 0.02 J/m², in 3 of 34 films with an ending or moved ions that keep their phase. The largest gain was 0.09 J/m², or 8% of their mean surface energy. The records give the forms so found, but a film with no such start may have missed as much."], "members": [{"member": "n = 2", "note": "It lies on another cut of the crystal than the one that breaks the fewest bonds, on which it ended higher or left its phase. Its cut leaves part of a rumpled layer on each face, so each of its layers here joins parts of two. Like films may lie on either cut, and a difference between them can be mainly due to that. The bare film that its change counts from lies on another cut of the crystal, so that change includes rearranging the film from one cut to the other.", "r²SCAN+rVV10": 0.3}, {"member": "n = 3", "note": "It lies on another cut of the crystal than the one that breaks the fewest bonds, on which it ended higher or left its phase. Its cut leaves part of a rumpled layer on each face, so each of its layers here joins parts of two. Like films may lie on either cut, and a difference between them can be mainly due to that. The bare film that its change counts from lies on another cut of the crystal, so that change includes rearranging the film from one cut to the other.", "r²SCAN+rVV10": -0.78}]}, {"quantity": "the polar shift in the film's middle, as a percentage of the crystal's", "methods_and_checks": ["Single points, in VASP unless another code is named, on r²SCAN+rVV10 structures that the learned potential PET-MAD searched, at 0 K with static nuclei. One-shot HSE06 is HSE06's energy and levels on r²SCAN+rVV10's orbitals, without self-consistency. It hasn't been checked against measurements. A search with twice the effort, from another seed, found a lower form, by over 0.02 J/m², in 3 of 34 films with an ending or moved ions that keep their phase. The largest gain was 0.09 J/m², or 8% of their mean surface energy. The records give the forms so found, but a film with no such start may have missed as much. With hydrogen on the faces, the levels depend on which of several nearly tied arrangements is lowest. In 33 of our first 94 watered films with several forms, those within 0.1 eV of each other differed by over 0.5 eV in the vacuum's step, and by up to 1.9 eV, or 30% of an ionisation energy."], "members": [{"member": "n = 2", "note": "It lies on another cut of the crystal than the one that breaks the fewest bonds, on which it ended higher or left its phase. Its cut leaves part of a rumpled layer on each face, so each of its layers here joins parts of two. Like films may lie on either cut, and a difference between them can be mainly due to that. The bare film that its change counts from lies on another cut of the crystal, so that change includes rearranging the film from one cut to the other.", "r²SCAN+rVV10": 100.0}, {"member": "n = 3", "note": "It lies on another cut of the crystal than the one that breaks the fewest bonds, on which it ended higher or left its phase. Its cut leaves part of a rumpled layer on each face, so each of its layers here joins parts of two. Like films may lie on either cut, and a difference between them can be mainly due to that. The bare film that its change counts from lies on another cut of the crystal, so that change includes rearranging the film from one cut to the other.", "r²SCAN+rVV10": 100.0}]}]}